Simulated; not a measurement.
{"material": "amorphous SiO₂/largely crystalline HfO₂ with an oxide layer of 75% Lu and 25% Sc", "family": "dipole layers between amorphous silica and largely crystalline hafnia", "design": {"dopant": "Sc", "codopant": "Lu", "share": 75}, "added_cations_1e14_per_cm2": {"Lu": 5.44, "Sc": 1.81}, "method": "Learned potentials made this structure. NEP89 quenched the two films, and PET-MAD relaxed them, and then, with every mass set to 25 u, melted the middle of the stack at 5000 K, held it at 3200 K for 4.5 ps, cooled it to 1400 K in 9 ps and then to 100 K, and relaxed it. r²SCAN at 500 eV (PAW, Γ point, dipole correction) then relaxed it for up to 12 steps, towards 0.12 eV/Å. Atoms tagged 0 stayed where the potentials put them, and those tagged 2 moved as one body. The undoped stacks' and crystalline oxides' values were calculated beforehand in the DFT code, with the same PAW files. A threshold shift is the vacuum step of a blank, which is the same stack with a layer of HfO₂, less this stack's.", "check_against_measurements": "This method missed its check: for six elements, differences between mean shifts were 0.32 V off, where 0.25 was allowed and predicting no change gives 0.44. That supports a large change's direction, and not its size. The other quantities are unchecked. No measured shift was compared for Lu. Measured with Sc alone, in other stacks: −0.05 V for a whole film of its oxide, with fixed charge taken out (Adachi et al., ECS Transactions 11(4), 157, 2007).", "limits": "There is no silicon channel, gate metal or fixed charge, and the layer was put at the interface by hand. The potentials have no explicit long-range electrostatics. PET-MAD's energies favour large dipoles more than r²SCAN's do, so it probably exaggerates differences between layers. The slab's free faces can set its gap. The melt's height is fixed by an assumed volume for each oxide, which the added thickness mostly repeats.", "note": "This is one small glass. Its step scatters from glass to glass by 0.6 to 1.2 V, depending on the layer, so only the mean of many is a prediction. A state's shares are as the DFT code divides it among the atoms, and another division would give other shares.", "zero_of_the_shifts": "The blank only adds HfO₂ to HfO₂, which should shift nothing, yet its vacuum step lies 0.26 ± 0.05 V from that of the stack with no layer, for an unknown cause. So the zero of these shifts is unsure by about that much, and those from the blank were mostly more negative than the measured ones. This layer's mean shift is negative from the blank and positive from the stack with no layer, so the calculation doesn't show which way it moves a threshold.", "threshold_shift_of_all_cells_V": {"mean": -0.256, "standard_error": 0.078, "cells": 124, "mean_from_the_stack_with_no_layer": 0.012}, "r2SCAN": {"vacuum_step_hafnia_less_silica_eV": -0.484, "slab_gap_eV": 4.193, "highest_filled_state_shares": {"O": 0.9, "Si": 0.0, "Hf": 0.03, "Sc": 0.0, "Lu": 0.07}, "lowest_empty_state_shares": {"O": 0.41, "Si": 0.0, "Hf": 0.57, "Sc": 0.01, "Lu": 0.0}, "threshold_shift_V": -1.218, "largest_force_left_eV_per_angstrom": 0.101, "dopants": {"Lu": {"effective_coordination_number": 5.45, "oxygen_bond_angstrom": 2.205, "share_of_its_oxygens_on_Si": 0.42, "share_of_its_oxygens_on_Hf": 0.62}, "Sc": {"effective_coordination_number": 5.42, "oxygen_bond_angstrom": 2.086, "share_of_its_oxygens_on_Si": 0.08, "share_of_its_oxygens_on_Hf": 0.92}}, "Si_O_Si_bridges": 42, "oxygens_on_one_Si": 12, "O_O_bonds": 0}, "structure_from_the_learned_potentials": {"cell_angstrom": [10.5, 10.5, 29.0], "elements": "O O O O O Si Si Si Si O Si Si O O O O O O O O Si Si O O Si Si O O O O Si O O Si Si O O Si O O Si Si Si Si O Si O O O O O O Si Si O O O Si O O O O O Si O O O O O Si O O Hf O Hf Hf Hf Hf O O O O O O O O O O O Hf O O O O O O O O O O O O O O Hf Hf Hf O O O O O Hf Hf Hf O O O O O Hf Hf Hf Hf Hf Hf O Hf O Hf Hf O O O O O Hf Hf O O Hf O O O Sc O O O Lu O O O Lu O Sc Lu O O Lu Lu O Lu O O", "tags": "01101001111001001110010101100011110000111111101110000111000000000011100122111121112121122122212112121221121221212121121212212222112211112122211211111111111111111111", "positions_angstrom": [[1.5, 6.109, 8.624], [0.413, 3.803, 13.838], [2.583, 3.07, 12.342], [9.453, 1.032, 5.297], [9.967, 9.631, 13.145], [4.208, 8.184, 6.302], [9.647, 2.476, 6.092], [9.385, 7.068, 14.381], [2.663, 8.272, 10.454], [2.471, 1.653, 9.968], [7.268, 4.306, 9.614], [3.072, 6.487, 8.491], [7.533, 4.379, 7.994], [9.445, 6.412, 12.838], [8.498, 3.562, 5.679], [2.8, 2.696, 7.616], [0.237, 7.824, 14.888], [2.41, 5.55, 13.139], [4.702, 6.688, 12.218], [9.347, 2.106, 7.655], [7.524, 4.675, 6.407], [8.798, 6.27, 11.326], [7.769, 8.031, 7.736], [1.608, 0.571, 12.241], [6.704, 9.218, 7.766], [0.342, 7.206, 8.98], [7.284, 6.86, 11.55], [3.265, 4.152, 5.532], [8.193, 6.123, 6.023], [9.105, 8.671, 5.496], [2.024, 4.009, 13.563], [3.666, 9.539, 10.527], [8.747, 0.65, 9.872], [7.345, 1.359, 10.558], [9.963, 10.041, 5.809], [0.976, 9.902, 5.289], [5.645, 8.907, 6.581], [2.952, 1.328, 8.481], [6.03, 0.447, 10.769], [0.312, 2.494, 11.132], [6.002, 5.828, 11.739], [3.269, 6.895, 12.943], [9.787, 3.047, 14.775], [1.796, 1.983, 11.409], [9.779, 6.96, 10.194], [2.338, 2.895, 6.06], [7.814, 1.662, 12.061], [3.484, 6.949, 9.969], [5.964, 5.091, 10.237], [3.351, 7.867, 7.655], [0.69, 3.065, 5.928], [9.98, 10.101, 7.431], [4.397, 5.188, 6.17], [4.966, 10.187, 9.816], [5.848, 9.035, 9.122], [6.87, 3.247, 20.063], [5.934, 4.643, 5.967], [2.359, 10.478, 5.904], [3.961, 5.355, 7.738], [3.424, 9.337, 5.482], [2.252, 0.192, 7.536], [2.692, 1.472, 5.31], [4.458, 0.77, 8.745], [8.807, 7.499, 6.629], [10.143, 7.243, 7.492], [4.354, 6.725, 5.555], [1.281, 8.455, 9.583], [8.508, 4.804, 10.585], [7.008, 2.71, 9.781], [9.003, 0.622, 8.212], [7.481, 0.161, 7.783], [2.279, 7.888, 11.988], [4.055, 4.964, 23.282], [5.205, 3.213, 23.707], [8.156, 8.65, 19.5], [5.542, 0.998, 16.282], [3.578, 4.86, 16.35], [3.218, 8.513, 16.244], [10.455, 3.223, 23.711], [4.459, 5.064, 18.19], [1.632, 6.615, 19.969], [10.21, 3.115, 16.319], [2.763, 3.221, 23.658], [1.703, 8.498, 17.813], [5.526, 4.964, 21.893], [6.865, 1.721, 17.811], [7.106, 4.922, 18.031], [5.525, 8.466, 21.89], [10.452, 10.222, 23.706], [2.858, 1.638, 19.461], [8.01, 10.22, 23.656], [8.052, 8.47, 21.699], [5.526, 1.468, 21.888], [9.646, 1.507, 14.196], [2.76, 10.218, 23.653], [9.327, 10.496, 19.435], [9.962, 5.241, 18.444], [2.804, 1.473, 21.698], [4.927, 9.611, 15.952], [2.803, 8.472, 21.694], [10.045, 10.231, 16.569], [5.202, 10.216, 23.703], [5.2, 6.714, 23.706], [7.295, 10.496, 15.615], [9.102, 10.094, 14.931], [1.391, 10.223, 22.18], [0.417, 10.038, 18.268], [8.054, 4.969, 21.701], [10.451, 6.719, 23.707], [9.825, 8.15, 18.544], [8.008, 6.723, 23.656], [8.152, 8.174, 14.585], [6.644, 3.217, 22.181], [7.867, 1.429, 19.523], [1.394, 3.223, 22.182], [1.246, 1.461, 18.198], [6.85, 10.216, 20.073], [8.055, 1.472, 21.7], [7.11, 8.388, 17.825], [8.012, 3.22, 23.658], [3.026, 4.963, 19.647], [4.053, 8.466, 23.279], [9.303, 8.469, 23.284], [8.33, 4.816, 19.564], [6.64, 6.716, 22.182], [9.306, 4.969, 23.285], [2.759, 6.721, 23.649], [4.058, 1.466, 23.282], [3.348, 7.894, 14.191], [0.386, 3.35, 18.153], [6.642, 10.218, 22.181], [0.275, 8.472, 21.894], [4.194, 1.539, 17.904], [4.098, 3.212, 19.883], [9.124, 6.038, 15.632], [7.302, 6.739, 20.002], [9.307, 1.472, 23.285], [2.86, 8.186, 19.595], [0.276, 1.475, 21.894], [2.804, 4.966, 21.696], [1.389, 6.72, 22.178], [4.199, 8.409, 18.136], [2.106, 4.4, 17.758], [0.274, 4.97, 21.892], [6.574, 8.489, 15.92], [2.516, 6.548, 16.318], [9.284, 2.939, 19.346], [8.233, 3.577, 14.653], [0.325, 6.8, 17.123], [5.657, 6.628, 16.133], [4.187, 6.684, 20.064], [5.35, 1.672, 14.513], [5.658, 6.828, 18.474], [2.002, 10.164, 19.93], [5.527, 3.269, 18.386], [6.655, 2.79, 13.476], [2.147, 9.924, 15.493], [5.408, 3.717, 16.259], [1.554, 9.344, 13.623], [9.875, 0.927, 12.066], [1.57, 3.277, 20.032], [7.122, 5.028, 15.939], [6.206, 4.72, 12.885], [2.805, 3.734, 14.932]]}, "structure_after_r2SCAN": {"cell_angstrom": [10.5, 10.5, 29.0], "elements": "O O O O O Si Si Si Si O Si Si O O O O O O O O Si Si O O Si Si O O O O Si O O Si Si O O Si O O Si Si Si Si O Si O O O O O O Si Si O O O Si O O O O O Si O O O O O Si O O Hf O Hf Hf Hf Hf O O O O O O O O O O O Hf O O O O O O O O O O O O O O Hf Hf Hf O O O O O Hf Hf Hf O O O O O Hf Hf Hf Hf Hf Hf O Hf O Hf Hf O O O O O Hf Hf O O Hf O O O Sc O O O Lu O O O Lu O Sc Lu O O Lu Lu O Lu O O", "tags": "01101001111001001110010101100011110000111111101110000111000000000011100122111121112121122122212112121221121221212121121212212222112211112122211211111111111111111111", "positions_angstrom": [[1.5, 6.109, 8.624], [0.847, 3.559, 13.837], [2.829, 3.025, 12.119], [9.453, 1.032, 5.297], [10.3, 9.341, 13.012], [4.208, 8.184, 6.302], [9.647, 2.476, 6.092], [9.909, 6.759, 14.281], [2.702, 8.258, 10.465], [2.379, 1.544, 9.926], [7.377, 4.245, 9.612], [3.072, 6.487, 8.491], [7.533, 4.379, 7.994], [9.776, 6.142, 12.739], [8.498, 3.562, 5.679], [2.8, 2.696, 7.616], [0.758, 7.544, 14.71], [2.616, 5.452, 13.099], [4.861, 6.582, 12.15], [9.347, 2.106, 7.655], [7.524, 4.675, 6.407], [8.968, 6.132, 11.317], [7.769, 8.031, 7.736], [1.821, 0.5, 12.289], [6.704, 9.218, 7.766], [0.36, 7.215, 8.974], [7.475, 6.7, 11.669], [3.265, 4.152, 5.532], [8.193, 6.123, 6.023], [9.105, 8.671, 5.496], [2.401, 3.864, 13.45], [3.701, 9.524, 10.529], [8.791, 0.584, 9.863], [7.421, 1.31, 10.624], [9.963, 10.041, 5.809], [0.976, 9.902, 5.289], [5.645, 8.907, 6.581], [2.952, 1.328, 8.481], [6.061, 0.452, 10.766], [0.375, 2.367, 11.26], [6.162, 5.696, 11.755], [3.436, 6.81, 12.872], [10.18, 2.732, 14.637], [1.889, 1.892, 11.429], [9.801, 6.96, 10.168], [2.338, 2.895, 6.06], [7.952, 1.5, 12.117], [3.516, 6.939, 9.957], [6.099, 5.053, 10.224], [3.351, 7.867, 7.655], [0.69, 3.065, 5.928], [9.98, 10.101, 7.431], [4.397, 5.188, 6.17], [4.988, 10.197, 9.821], [5.859, 9.037, 9.124], [7.541, 2.705, 19.856], [5.934, 4.643, 5.967], [2.359, 10.478, 5.904], [3.961, 5.355, 7.738], [3.424, 9.337, 5.482], [2.252, 0.192, 7.536], [2.692, 1.472, 5.31], [4.458, 0.77, 8.745], [8.807, 7.499, 6.629], [10.143, 7.243, 7.492], [4.354, 6.725, 5.555], [1.311, 8.45, 9.604], [8.668, 4.717, 10.507], [7.134, 2.654, 9.814], [9.003, 0.622, 8.212], [7.481, 0.161, 7.783], [2.392, 7.822, 12.001], [4.781, 4.426, 23.07], [5.931, 2.676, 23.494], [8.86, 8.148, 19.241], [5.927, 0.577, 16.055], [4.27, 4.508, 16.091], [3.692, 8.086, 16.167], [11.181, 2.685, 23.498], [5.099, 4.502, 17.939], [2.293, 6.077, 19.797], [10.602, 2.74, 16.189], [3.489, 2.683, 23.445], [2.3, 7.863, 17.723], [6.252, 4.427, 21.68], [7.414, 1.195, 17.632], [7.71, 4.409, 17.85], [6.25, 7.928, 21.678], [11.178, 9.684, 23.493], [3.459, 1.125, 19.263], [8.736, 9.683, 23.444], [8.778, 7.932, 21.486], [6.252, 0.93, 21.676], [10.032, 1.192, 14.083], [3.486, 9.68, 23.441], [10.029, 9.971, 19.112], [10.586, 4.752, 18.315], [3.53, 0.935, 21.486], [5.331, 9.193, 15.822], [3.528, 7.934, 21.481], [10.321, 9.996, 16.393], [5.928, 9.679, 23.491], [5.926, 6.177, 23.493], [7.59, 10.101, 15.347], [9.401, 9.787, 14.774], [2.116, 9.685, 21.968], [1.099, 9.554, 17.775], [8.779, 4.431, 21.489], [11.177, 6.181, 23.494], [10.402, 7.674, 18.092], [8.734, 6.185, 23.444], [8.627, 7.772, 14.578], [7.37, 2.679, 21.969], [8.559, 0.879, 19.27], [2.12, 2.685, 21.97], [1.858, 0.994, 17.972], [7.562, 9.679, 19.857], [8.781, 0.934, 21.488], [7.674, 7.889, 17.643], [8.738, 2.682, 23.445], [3.668, 4.438, 19.422], [4.779, 7.928, 23.067], [10.029, 7.932, 23.072], [8.964, 4.279, 19.379], [7.366, 6.179, 21.969], [10.032, 4.431, 23.073], [3.485, 6.184, 23.437], [4.784, 0.929, 23.069], [3.624, 7.855, 14.075], [1.014, 2.864, 17.935], [7.367, 9.68, 21.968], [1.001, 7.934, 21.682], [4.721, 1.134, 17.667], [4.759, 2.69, 19.689], [9.782, 5.639, 15.474], [7.99, 6.218, 19.789], [10.033, 0.934, 23.073], [3.498, 7.668, 19.416], [1.002, 0.938, 21.682], [3.53, 4.429, 21.484], [2.115, 6.183, 21.965], [4.818, 7.859, 17.939], [2.667, 4.055, 17.501], [1.0, 4.433, 21.68], [6.988, 8.074, 15.808], [3.152, 6.12, 16.0], [9.941, 2.422, 19.126], [8.655, 3.286, 14.425], [0.969, 6.192, 16.959], [6.139, 6.161, 15.946], [4.838, 6.132, 19.862], [5.48, 1.138, 14.294], [6.3, 6.292, 18.331], [2.694, 9.658, 19.689], [6.189, 2.742, 18.242], [6.711, 2.622, 13.618], [2.414, 9.562, 15.83], [6.116, 3.274, 15.806], [1.877, 9.294, 13.728], [10.004, 0.648, 11.953], [2.235, 2.778, 19.798], [7.776, 4.716, 15.796], [6.338, 4.534, 12.843], [3.391, 3.485, 14.653]]}, "run_times": ["melt and quench of 2 cells with the learned potential PET-MAD, 64 runs (164 atoms): 2,024 to 5,140 s each on 4 vCPUs (AMD EPYC, Intel Xeon).", "r²SCAN relaxation, 128 runs (164 atoms): 130 to 1,020 s each on 16 vCPUs (AMD EPYC, Intel Xeon).", "HSE06 single point, 4 runs (164 atoms): 425 to 596 s each on 16 vCPUs (AMD EPYC)."]}